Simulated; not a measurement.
{"material": "K on AlAs(001)", "family": "semiconductors under one contact", "design": {"semiconductor": "AlAs", "face": "(001)", "contact": "K"}, "name": "K on AlAs(001)", "semiconductor": "AlAs", "semiconductor_face": "(001)", "contact": "K", "contact_structure": "bcc", "contact_space_group": "Im-3m", "spin": "none, so any magnetic order is left out", "terminating_element": null, "segregated_element": null, "method": "Periodic cells of alternating semiconductor and contact, each with two interfaces and its own orientation of the contact, which takes the strain. The learned potential PET-MAD chose each cell's endings and arrangement. Our DFT code then relaxed all but the semiconductor's middle in r²SCAN (PAW, 480 eV). A barrier joins r²SCAN's Fermi level to the bulk's HSE06 band edges through the electrostatic potential in that middle, with spin–orbit coupling in the valence edge. It and the interface energy are means of the cell's two interfaces. The interface energy is against the bulk semiconductor and the strained contact, whose strain energy is the learned potential's, at the chemical potentials given, which are in the middle of any range that is left free, and against the pure element for any added atoms. That with no reservoir has each cell at the potentials that favour it least, of those that the two crystals allow. A relaxation has settled once its forces are under 0.12 eV/Å and the next step promises under 0.03 eV, or once they are under 0.35 eV/Å and two steps have gained under 0.03 eV.", "check_against_measurements": {"summary": "The calculated electron barriers were compared with 84 published values, for cleanly laid metals and a few silicides on 16 semiconductors, and their difference between two semiconductors under one contact was 0.42 eV off (root mean square), or 0.38 eV without two partly finished cases. Diamond, SiC, GaN and ZnO were then set aside, as their barriers had been 0.6 to 1.2 eV off in separate checks of changing the contact, and on the other eleven it was 0.30 eV off, against 0.58 eV for predicting none, with barriers that were 0.16 eV too low on average, and nearly 0.4 eV on ZnS, ZnTe and CdTe. The difference between two contacts on one III–V crystal was worse than predicting none, and so was that between two nitrides or other such compounds on Si or Ge. On Ge, counting a later comparison, six of the seven contacts that were calculated under 0.35 eV measure 0.49 to 0.60. The ordered alloys, InAs, GaSb, AlSb, AlP, BP, BAs, BeTe, CdSe, the polar faces of CdS, compound contacts on any of these but Si and Ge, hole barriers, interface energies and the effect of changing the face are unchecked.", "properties": {"electron barrier": {"bar": "missed, with an error in a change of 0.42 eV, against a bar of 0.40 and 1.50 for predicting no change, once two partly finished cases are counted", "least_change_taken_as_resolved": "0.45 eV"}}, "failed": {"a barrier's change between two contacts on one III–V crystal": "an error in a change of 0.22 eV, against a bar of 0.40 and 0.17 for predicting no change", "a barrier's change between two nitrides or other such compounds on Si or Ge": "an error in a change of 0.36 eV, against a bar of 0.40 and 0.26 for predicting no change"}}, "notes": ["arsenic's chemical potential is against its layers as r²SCAN relaxed them, which lie much further apart than in grey arsenic", "every interface is clean and at 0 K; the search lets the outer 3 to 4 Å of each crystal mix, which for a reactive metal can take up most or all of the contact, as that may be only 11 Å thick", "the search is short and can miss the lowest arrangement, and the barriers have no image lowering or band bending", "the k-mesh is shifted to leave out the zone's centre, so states at a band's very edge aren't sampled; a negative barrier means that the Fermi level lies in the band, and its size is rough", "VASP supplied the band edges' small steps from the k-mesh to the true extrema, and the spin–orbit shift"], "caution": "Some of these results are doubtful; see the notes after them.", "electron_barrier_eV": null, "hole_barrier_eV": null, "hse06_band_gap_eV": 1.99, "interface_energy_J_per_m2": null, "interface_energy_with_no_reservoir_J_per_m2": null, "values_are": "means over the cells", "cells_without_a_result": 0, "barrier_standard_error_eV": null, "barrier_standard_error_is": "from these cells' scatter", "chemical_potentials_against_the_elements_eV": {"Al": -0.63, "As": -0.63, "K": 0.0}, "cells": [{"contact_face": "(310)", "contact_strains_percent": [6.3, 0.8], "area_angstrom2": 48.3, "formula": "Al24As27K6", "electron_barrier_eV": null, "hole_barrier_eV": null, "interface_energy_J_per_m2": null, "rough_electron_barriers_at_the_semiconductors_upper_and_lower_faces_from_the_field_in_its_middle_eV": null, "k_mesh": [6, 4, 1], "largest_force_eV_per_angstrom": 0.105, "relaxation_settled": true, "thickest_mixed_layer_angstrom": 0.0, "contact_atoms": 6, "contact_atoms_over_3.6_angstrom_from_the_semiconductors": 0, "structure_from_the_learned_potential": {"lattice_angstrom": [[4.014, 4.014, 0.0], [-8.028, 4.014, 0.0], [-5.983, 2.002, 28.734]], "species": ["K", "K", "As", "As", "As", "Al", "Al", "Al", "As", "As", "As", "Al", "Al", "Al", "As", "As", "As", "Al", "Al", "Al", "As", "As", "As", "Al", "Al", "Al", "As", "As", "As", "Al", "Al", "Al", "As", "As", "As", "Al", "Al", "Al", "As", "As", "As", "Al", "Al", "Al", "As", "As", "As", "Al", "Al", "Al", "As", "As", "As", "K", "K", "K", "K"], "cartesian_positions_angstrom": [[-2.283, 3.926, -13.05], [2.297, 4.111, -13.018], [-4.016, 6.004, -11.517], [-0.008, 5.355, -11.386], [0.006, 2.678, -11.385], [2.091, 2.115, -9.96], [-2.094, 5.905, -9.96], [-2.008, 2.007, -9.903], [-6.022, 4.012, -8.642], [2.073, 4.039, -8.473], [-2.069, 3.985, -8.47], [0.002, 4.013, -7.099], [-7.959, 4.011, -7.092], [-4.081, 4.014, -7.093], [-4.014, 6.019, -5.68], [0.016, 2.005, -5.685], [-4.029, 2.006, -5.684], [-2.007, 2.007, -4.257], [-2.007, 6.021, -4.257], [2.007, 2.007, -4.257], [-2.007, 4.014, -2.838], [-6.021, 4.014, -2.838], [2.007, 4.014, -2.838], [0.0, 0.0, -1.419], [0.0, 4.014, -1.419], [-4.014, 4.014, -1.419], [0.0, 2.007, 0.0], [-4.014, 2.007, 0.0], [-4.014, 6.021, 0.0], [-2.007, 6.021, 1.419], [2.007, 2.007, 1.419], [-2.007, 2.007, 1.419], [-6.021, 4.014, 2.838], [2.007, 4.014, 2.838], [-2.007, 4.014, 2.838], [0.0, 4.014, 4.257], [-4.014, 4.014, 4.257], [0.0, 0.0, 4.257], [-4.015, 2.007, 5.682], [-4.014, 6.004, 5.686], [0.001, 2.021, 5.686], [-2.008, 2.074, 7.091], [-2.006, 5.951, 7.093], [-6.021, 6.021, 7.1], [2.034, 4.078, 8.473], [-6.048, 3.948, 8.47], [-2.009, 4.01, 8.646], [-4.014, 8.022, 9.903], [-4.128, 3.928, 9.962], [0.111, 4.1, 9.962], [0.665, 2.013, 11.388], [-4.68, 6.011, 11.391], [-0.009, 6.019, 11.521], [-2.01, 4.004, 12.718], [-6.11, 3.738, 13.04], [2.088, 4.293, 13.036], [0.018, 6.022, 16.023]]}, "structure_relaxed_in_r2scan": {"lattice_angstrom": [[4.014, 4.014, 0.0], [-8.028, 4.014, 0.0], [-5.976, 1.957, 28.195]], "species": ["K", "K", "As", "As", "As", "Al", "Al", "Al", "As", "As", "As", "Al", "Al", "Al", "As", "As", "As", "Al", "Al", "Al", "As", "As", "As", "Al", "Al", "Al", "As", "As", "As", "Al", "Al", "Al", "As", "As", "As", "Al", "Al", "Al", "As", "As", "As", "Al", "Al", "Al", "As", "As", "As", "Al", "Al", "Al", "As", "As", "As", "K", "K", "K", "K"], "cartesian_positions_angstrom": [[-2.016, 3.992, -12.679], [1.817, 3.95, -12.88], [-3.99, 6.349, -11.4], [-0.008, 6.022, -11.438], [-0.009, 1.67, -11.413], [2.011, 2.009, -9.943], [-1.966, 6.079, -9.946], [-2.051, 1.952, -9.955], [-5.994, 4.033, -8.487], [1.979, 4.0, -8.491], [-2.008, 4.013, -8.564], [-0.03, 4.013, -7.097], [-8.029, 4.016, -7.1], [-3.985, 4.015, -7.094], [-4.006, 6.024, -5.675], [-0.008, 2.007, -5.675], [-4.014, 2.006, -5.674], [-2.007, 2.007, -4.257], [-2.007, 6.021, -4.257], [2.007, 2.007, -4.257], [-2.007, 4.014, -2.838], [-6.021, 4.014, -2.838], [2.007, 4.014, -2.838], [0.0, 0.0, -1.419], [0.0, 4.014, -1.419], [-4.014, 4.014, -1.419], [0.0, 2.007, 0.0], [-4.014, 2.007, 0.0], [-4.014, 6.021, 0.0], [-2.007, 6.021, 1.419], [2.007, 2.007, 1.419], [-2.007, 2.007, 1.419], [-6.021, 4.014, 2.838], [2.007, 4.014, 2.838], [-2.007, 4.014, 2.838], [0.0, 4.014, 4.257], [-4.014, 4.014, 4.257], [0.0, 0.0, 4.257], [-4.014, 2.017, 5.678], [-4.012, 6.021, 5.677], [0.001, 1.996, 5.679], [-2.006, 2.006, 7.097], [-2.006, 6.059, 7.095], [-6.019, 5.983, 7.096], [1.989, 3.978, 8.483], [-6.021, 4.014, 8.582], [-1.98, 4.047, 8.482], [-4.086, 7.97, 9.955], [-3.937, 4.069, 9.947], [0.005, 4.02, 9.936], [-0.43, 1.997, 11.405], [-4.01, 6.014, 11.453], [0.426, 6.045, 11.396], [-1.889, 4.252, 12.979], [-6.029, 4.008, 12.692], [1.927, 3.787, 12.938], [0.255, 6.071, 15.27]]}}, {"contact_face": "(110)", "contact_strains_percent": [6.3, 0.2], "area_angstrom2": 64.4, "formula": "Al32As36K14", "electron_barrier_eV": 1.21, "hole_barrier_eV": 0.78, "interface_energy_J_per_m2": -0.15, "rough_electron_barriers_at_the_semiconductors_upper_and_lower_faces_from_the_field_in_its_middle_eV": [1.02, 1.39], "k_mesh": [4, 4, 1], "largest_force_eV_per_angstrom": 0.106, "relaxation_settled": true, "thickest_mixed_layer_angstrom": 0.0, "contact_atoms": 14, "contact_atoms_over_3.6_angstrom_from_the_semiconductors": 6, "structure_from_the_learned_potential": {"lattice_angstrom": [[-8.028, 0.0, 0.0], [-4.014, -8.028, 0.0], [4.299, 0.728, 38.642]], "species": ["K", "K", "K", "K", "As", "As", "As", "As", "Al", "Al", "Al", "Al", "As", "As", "As", "As", "Al", "Al", "Al", "Al", "As", "As", "As", "As", "Al", "Al", "Al", "Al", "As", "As", "As", "As", "Al", "Al", "Al", "Al", "As", "As", "As", "As", "Al", "Al", "Al", "Al", "As", "As", "As", "As", "Al", "Al", "Al", "Al", "As", "As", "As", "As", "Al", "Al", "Al", "Al", "As", "As", "As", "As", "Al", "Al", "Al", "Al", "As", "As", "As", "As", "K", "K", "K", "K", "K", "K", "K", "K", "K", "K"], "cartesian_positions_angstrom": [[-6.05, 0.001, -13.781], [-2.008, -0.001, -13.778], [-5.96, -4.008, -12.658], [-9.977, -4.016, -12.657], [-8.032, -6.742, -11.404], [-4.016, -1.283, -11.402], [-8.029, -1.282, -11.395], [-4.018, -6.743, -11.397], [-6.019, -1.755, -9.927], [-2.01, -1.756, -9.927], [-10.037, -6.275, -9.929], [-6.028, -6.275, -9.93], [-2.005, -4.016, -8.795], [-6.02, -4.016, -8.796], [-2.006, -0.001, -8.286], [-6.018, -0.001, -8.286], [-4.013, -4.013, -7.247], [-8.026, -4.013, -7.247], [-4.012, -8.028, -6.932], [-8.026, -8.029, -6.93], [-4.014, -5.949, -5.691], [-8.028, -5.95, -5.691], [-8.028, -2.079, -5.69], [-4.014, -2.08, -5.69], [-6.021, -2.007, -4.257], [-2.007, -2.007, -4.257], [-6.021, -6.021, -4.257], [-10.034, -6.021, -4.257], [-10.034, -8.028, -2.838], [-6.021, -8.028, -2.838], [-6.021, -4.014, -2.838], [-2.007, -4.014, -2.838], [-4.014, -4.014, -1.419], [-8.028, -4.014, -1.419], [-4.014, -8.028, -1.419], [-4.014, 0.0, -1.419], [-4.014, -2.007, 0.0], [-8.028, -2.007, 0.0], [-4.014, -6.021, 0.0], [-8.028, -6.021, 0.0], [-10.034, -6.021, 1.419], [-6.021, -6.021, 1.419], [-6.021, -2.007, 1.419], [-2.007, -2.007, 1.419], [-2.007, -4.014, 2.838], [-6.021, -4.014, 2.838], [-6.021, 0.0, 2.838], [-2.007, 0.0, 2.838], [-8.028, -8.028, 4.257], [-4.014, -8.028, 4.257], [-4.014, -4.014, 4.257], [-8.028, -4.014, 4.257], [-8.027, -6.021, 5.677], [-4.014, -6.021, 5.677], [-3.984, -2.007, 5.678], [-8.059, -2.007, 5.677], [-6.022, -2.006, 7.036], [-10.034, -5.914, 7.101], [-6.02, -6.126, 7.102], [-2.007, -2.007, 7.165], [-10.034, -7.974, 8.377], [-6.022, -4.066, 8.378], [-2.007, -0.059, 8.665], [-2.008, -3.957, 8.665], [-11.888, -7.932, 9.95], [-8.182, -7.94, 9.954], [-7.876, -4.109, 9.953], [-4.169, -4.1, 9.954], [-7.301, -2.004, 11.342], [-4.745, -2.006, 11.352], [-4.019, -6.018, 11.492], [-8.034, -6.026, 11.495], [-2.003, -0.205, 12.659], [-2.005, -3.803, 12.652], [-6.042, -4.303, 13.359], [-10.05, -7.735, 13.373], [-7.544, -2.093, 17.288], [-3.394, -4.574, 17.36], [-7.412, -7.263, 17.521], [-7.721, -4.557, 21.424], [-11.748, -7.374, 20.797], [-3.718, -2.054, 21.419]]}, "structure_relaxed_in_r2scan": {"lattice_angstrom": [[-8.028, 0.0, 0.0], [-4.014, -8.028, 0.0], [4.33, 0.725, 38.521]], "species": ["K", "K", "K", "K", "As", "As", "As", "As", "Al", "Al", "Al", "Al", "As", "As", "As", "As", "Al", "Al", "Al", "Al", "As", "As", "As", "As", "Al", "Al", "Al", "Al", "As", "As", "As", "As", "Al", "Al", "Al", "Al", "As", "As", "As", "As", "Al", "Al", "Al", "Al", "As", "As", "As", "As", "Al", "Al", "Al", "Al", "As", "As", "As", "As", "Al", "Al", "Al", "Al", "As", "As", "As", "As", "Al", "Al", "Al", "Al", "As", "As", "As", "As", "K", "K", "K", "K", "K", "K", "K", "K", "K", "K"], "cartesian_positions_angstrom": [[-6.156, -0.002, -13.376], [-1.877, -0.0, -13.373], [-6.0, -4.004, -12.788], [-10.018, -4.025, -12.783], [-8.028, -6.702, -11.33], [-4.015, -1.326, -11.33], [-8.026, -1.891, -11.478], [-4.012, -6.141, -11.478], [-6.096, -1.862, -9.946], [-1.932, -1.862, -9.948], [-10.109, -6.167, -9.945], [-5.946, -6.164, -9.949], [-2.007, -4.014, -8.653], [-6.021, -4.014, -8.653], [-1.967, 0.001, -8.385], [-6.06, -0.001, -8.382], [-4.014, -4.022, -7.187], [-8.027, -4.005, -7.187], [-4.014, -8.027, -6.976], [-8.026, -8.028, -7.045], [-4.014, -5.974, -5.664], [-8.028, -5.985, -5.69], [-8.028, -2.054, -5.664], [-4.013, -2.042, -5.69], [-6.021, -2.007, -4.257], [-2.007, -2.007, -4.257], [-6.021, -6.021, -4.257], [-10.034, -6.021, -4.257], [-10.034, -8.028, -2.838], [-6.021, -8.028, -2.838], [-6.021, -4.014, -2.838], [-2.007, -4.014, -2.838], [-4.014, -4.014, -1.419], [-8.028, -4.014, -1.419], [-4.014, -8.028, -1.419], [-4.014, 0.0, -1.419], [-4.014, -2.007, 0.0], [-8.028, -2.007, 0.0], [-4.014, -6.021, 0.0], [-8.028, -6.021, 0.0], [-10.034, -6.021, 1.419], [-6.021, -6.021, 1.419], [-6.021, -2.007, 1.419], [-2.007, -2.007, 1.419], [-2.007, -4.014, 2.838], [-6.021, -4.014, 2.838], [-6.021, 0.0, 2.838], [-2.007, 0.0, 2.838], [-8.028, -8.028, 4.257], [-4.014, -8.028, 4.257], [-4.014, -4.014, 4.257], [-8.028, -4.014, 4.257], [-8.028, -6.021, 5.683], [-4.014, -6.02, 5.682], [-3.982, -2.007, 5.682], [-8.06, -2.007, 5.682], [-6.021, -2.006, 7.037], [-10.035, -5.919, 7.107], [-6.021, -6.122, 7.107], [-2.007, -2.007, 7.169], [-10.035, -7.977, 8.384], [-6.022, -4.064, 8.383], [-2.007, -0.056, 8.667], [-2.008, -3.957, 8.667], [-11.886, -7.935, 9.952], [-8.184, -7.937, 9.953], [-7.872, -4.106, 9.952], [-4.172, -4.102, 9.95], [-7.311, -2.007, 11.34], [-4.73, -2.005, 11.34], [-4.016, -6.017, 11.471], [-8.028, -6.022, 11.473], [-2.004, -0.204, 12.639], [-2.005, -3.803, 12.626], [-6.032, -4.299, 13.329], [-10.039, -7.739, 13.333], [-7.497, -2.095, 17.355], [-3.437, -4.543, 17.383], [-7.507, -7.325, 17.472], [-7.696, -4.601, 21.086], [-11.678, -7.339, 20.927], [-3.718, -1.993, 21.067]]}}, {"contact_face": "(100)", "contact_strains_percent": [6.3, 6.3], "area_angstrom2": 64.4, "formula": "Al30As33K13", "electron_barrier_eV": 0.24, "hole_barrier_eV": 1.75, "interface_energy_J_per_m2": 0.17, "rough_electron_barriers_at_the_semiconductors_upper_and_lower_faces_from_the_field_in_its_middle_eV": [0.96, -0.48], "depth_of_the_deepest_atom_whose_bonding_differs_from_the_bulks_angstrom": 5.6, "k_mesh": [4, 4, 1], "largest_force_eV_per_angstrom": 0.075, "relaxation_settled": true, "thickest_mixed_layer_angstrom": 2.3, "contact_atoms": 13, "contact_atoms_over_3.6_angstrom_from_the_semiconductors": 1, "structure_from_the_learned_potential": {"lattice_angstrom": [[8.028, 0.0, 0.0], [0.0, 8.028, 0.0], [-3.877, -5.866, 32.979]], "species": ["K", "As", "K", "K", "K", "K", "As", "As", "As", "As", "Al", "Al", "Al", "Al", "Al", "Al", "As", "As", "As", "As", "Al", "Al", "Al", "Al", "As", "As", "As", "As", "Al", "Al", "Al", "Al", "As", "As", "As", "As", "Al", "Al", "Al", "Al", "As", "As", "As", "As", "Al", "Al", "Al", "Al", "As", "As", "As", "As", "Al", "Al", "Al", "Al", "As", "As", "As", "As", "Al", "Al", "Al", "Al", "As", "As", "As", "As", "K", "K", "K", "K", "K", "K", "K", "K"], "cartesian_positions_angstrom": [[4.014, 1.322, -15.294], [2.048, 0.076, -12.979], [0.178, 6.181, -10.948], [3.945, 1.922, -10.901], [3.84, 6.257, -10.672], [0.154, 1.811, -10.64], [6.03, 4.073, -8.8], [2.013, 3.972, -8.748], [6.031, 7.932, -8.707], [2.02, 0.085, -8.619], [6.022, 2.01, -7.58], [2.006, 6.017, -7.504], [4.037, 4.013, -7.288], [8.015, 4.015, -7.284], [8.025, 8.027, -7.204], [4.035, 8.023, -7.202], [3.975, 5.997, -5.766], [4.073, 2.025, -5.77], [8.066, 6.002, -5.765], [7.969, 2.027, -5.769], [6.021, 2.007, -4.257], [6.021, 6.021, -4.257], [2.007, 2.007, -4.257], [2.007, 6.021, -4.257], [6.021, 4.014, -2.838], [6.021, 0.0, -2.838], [2.007, 4.014, -2.838], [2.007, 0.0, -2.838], [0.0, 0.0, -1.419], [0.0, 4.014, -1.419], [4.014, 0.0, -1.419], [4.014, 4.014, -1.419], [0.0, 2.007, 0.0], [0.0, 6.021, 0.0], [4.014, 2.007, 0.0], [4.014, 6.021, 0.0], [2.007, 6.021, 1.419], [2.007, 2.007, 1.419], [6.021, 6.021, 1.419], [6.021, 2.007, 1.419], [2.007, 0.0, 2.838], [2.007, 4.014, 2.838], [6.021, 0.0, 2.838], [6.021, 4.014, 2.838], [4.014, 4.014, 4.257], [4.014, 0.0, 4.257], [8.028, 4.014, 4.257], [8.028, 0.0, 4.257], [4.088, 6.02, 5.668], [4.043, 2.006, 5.687], [7.955, 6.02, 5.668], [7.997, 2.007, 5.686], [2.008, 6.025, 6.914], [2.005, 2.007, 7.044], [6.02, 2.006, 7.179], [6.019, 6.02, 7.242], [2.01, 4.084, 8.347], [2.004, 7.962, 8.351], [6.019, 0.04, 8.701], [6.02, 3.972, 8.7], [0.191, 4.151, 9.943], [0.185, 7.895, 9.952], [3.825, 7.897, 9.949], [3.825, 4.146, 9.948], [3.266, 2.005, 11.286], [0.745, 2.012, 11.283], [0.076, 6.017, 11.57], [3.934, 6.022, 11.571], [6.032, 3.664, 12.269], [6.009, 0.344, 12.293], [2.046, 4.138, 13.476], [1.958, 7.919, 13.491], [4.351, 1.103, 17.52], [5.988, 5.982, 14.733], [4.375, 4.711, 18.598], [8.036, -0.207, 18.487]]}, "structure_relaxed_in_r2scan": {"lattice_angstrom": [[8.028, 0.0, 0.0], [0.0, 8.028, 0.0], [-3.882, -5.847, 33.163]], "species": ["K", "As", "K", "K", "K", "K", "As", "As", "As", "As", "Al", "Al", "Al", "Al", "Al", "Al", "As", "As", "As", "As", "Al", "Al", "Al", "Al", "As", "As", "As", "As", "Al", "Al", "Al", "Al", "As", "As", "As", "As", "Al", "Al", "Al", "Al", "As", "As", "As", "As", "Al", "Al", "Al", "Al", "As", "As", "As", "As", "Al", "Al", "Al", "Al", "As", "As", "As", "As", "Al", "Al", "Al", "Al", "As", "As", "As", "As", "K", "K", "K", "K", "K", "K", "K", "K"], "cartesian_positions_angstrom": [[4.063, 1.424, -15.176], [2.041, 0.069, -13.004], [0.146, 6.159, -10.969], [3.97, 1.944, -10.901], [3.885, 6.219, -10.746], [0.11, 1.841, -10.69], [6.041, 4.156, -8.79], [2.026, 3.908, -8.753], [6.048, 7.876, -8.716], [2.035, 0.15, -8.652], [6.032, 2.019, -7.719], [2.017, 6.028, -7.65], [4.047, 4.008, -7.307], [8.029, 4.018, -7.307], [8.044, 8.031, -7.234], [4.045, 8.033, -7.233], [3.969, 6.002, -5.778], [4.072, 2.024, -5.776], [8.075, 6.006, -5.775], [7.971, 2.026, -5.78], [6.021, 2.007, -4.257], [6.021, 6.021, -4.257], [2.007, 2.007, -4.257], [2.007, 6.021, -4.257], [6.021, 4.014, -2.838], [6.021, 0.0, -2.838], [2.007, 4.014, -2.838], [2.007, 0.0, -2.838], [0.0, 0.0, -1.419], [0.0, 4.014, -1.419], [4.014, 0.0, -1.419], [4.014, 4.014, -1.419], [0.0, 2.007, 0.0], [0.0, 6.021, 0.0], [4.014, 2.007, 0.0], [4.014, 6.021, 0.0], [2.007, 6.021, 1.419], [2.007, 2.007, 1.419], [6.021, 6.021, 1.419], [6.021, 2.007, 1.419], [2.007, 0.0, 2.838], [2.007, 4.014, 2.838], [6.021, 0.0, 2.838], [6.021, 4.014, 2.838], [4.014, 4.014, 4.257], [4.014, 0.0, 4.257], [8.028, 4.014, 4.257], [8.028, 0.0, 4.257], [4.091, 6.02, 5.656], [4.042, 2.006, 5.677], [7.952, 6.02, 5.657], [8.0, 2.006, 5.678], [2.008, 6.016, 6.92], [2.008, 1.999, 7.06], [6.02, 2.001, 7.186], [6.021, 6.017, 7.25], [2.009, 4.079, 8.346], [2.009, 7.948, 8.35], [6.021, 0.032, 8.678], [6.02, 3.97, 8.676], [0.186, 4.165, 9.946], [0.183, 7.855, 9.951], [3.832, 7.856, 9.955], [3.828, 4.166, 9.953], [3.281, 1.992, 11.24], [0.732, 1.993, 11.233], [0.046, 6.007, 11.544], [3.962, 6.011, 11.552], [6.024, 3.635, 12.26], [6.025, 0.336, 12.306], [2.0, 4.122, 13.323], [1.981, 7.884, 13.372], [4.4, 1.184, 17.598], [5.963, 5.953, 14.653], [4.454, 4.857, 18.841], [8.051, -0.157, 18.57]]}}], "notes_on_the_results": {"why_null": "In cell 1 the contact is so thin that every atom of it touches the semiconductor, so perhaps no metal is left, though that needn't change its barrier.", "notes": ["in cells 1, 2 and 3 the two interfaces together are rich in the semiconductor's anions, as the search could choose among a face's endings and add atoms; a real contact with fewer to draw on could have another barrier", "at electron barriers under 0.04 eV the Fermi level is inside r²SCAN's own conduction band, whose electrons may hold the barrier up", "in 1 of its 3 cells the two crystals have mixed, so the interface isn't abrupt: the barrier there is that of the mixed layer found, and not of the contact's own crystal and face, and the interface energy includes the heat of that reaction, as far as this thin cell and short search let it go", "the search could add or remove atoms at the chemical potentials given, as if from a reservoir, and the interface energy includes what that gained; had the two crystals been their only source, with pure elements left over, the same cells would give 0.24 J/m², or less if those elements reacted in turn", "in cells 1 and 3 the thin contact has sheared, changed its structure or lost its order, as most atoms in its middle have left its crystal's sites, and the interface energy includes what that gained", "in cell 1 every atom of the thin contact touches the semiconductor, so the barrier there is no metal's"]}, "run_times": ["structure search with the learned potential PET-MAD, 3 runs (57 to 82 atoms): 389 to 469 s each on 16 vCPUs (AMD EPYC).", "r²SCAN relaxation in our DFT code, 3 runs (57 to 82 atoms): 103 to 310 s each on 16 vCPUs (AMD EPYC, Intel Xeon).", "r²SCAN single point in our DFT code (57 atoms): 131 s on 16 vCPUs (AMD EPYC).", "r²SCAN single point in our DFT code, 2 runs (76 to 82 atoms): 71 to 103 s each on 16 vCPUs (AMD EPYC)."]}